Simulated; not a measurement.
{"formula": "AgRhIrO6", "space_group": "P-31c", "property": "altermagnetism and spin splitting", "method": {"name": "r²SCAN", "program": "dft", "known_error": "Its classing of a given order agreed with a second analysis for all 137 antiferromagnets in our tests, so it is as sure as the calculated order and structure."}, "notes": ["These values belong to the calculated collinear order, which may well not be the real one, and another order would have others.", "The values leave out spin–orbit coupling.", "The remaining notes are on the crystal's structure and ground state.", "Without a U, r²SCAN can turn an insulating oxide or halide with moments into a metal.", "The magnetic orders were compared without spin–orbit coupling, which is strong on Rh and Ir, and can change which is lowest.", "r²SCAN can give a metal moments that are too large, or that the real one lacks, and can choose the wrong order."], "caution": "The crystal's structure or ground state is in some doubt; see the notes after the results.", "values": {"is_altermagnet": false, "largest_spin_moment_within_a_sphere_μB": 0.57}, "structure": {"cell": {"a": 5.181, "c": 9.126}, "sites": [["Ag", "2b", 0, 0, 0], ["Rh", "2c", "1/3", "2/3", 0.25], ["Ir", "2d", "2/3", "1/3", 0.25], ["O", "12i", 0.005, 0.375, 0.635]], "relaxed_in": "r²SCAN", "starting_structure": "a calculated one from the Alexandria database"}, "ground_state": {"method": "r²SCAN", "program": "dft", "energy_above_hull_meV_per_atom": 83, "magnetic_order": "antiferromagnetic"}, "notes_on_the_results": {"notes": ["In the calculated order, spins are opposed in 1/3 of the Ir–Rh pairs at 2.99 Å. The real crystal's pattern can be another.", "It isn't an altermagnet, since a translation takes one spin's atoms to the other's, which makes the two spins' bands the same at every k-point. None of the orders that were searched is one.", "The remaining notes are on the crystal's structure and ground state.", "In its magnetic order, a distortion strains the crystal by up to 1.2% and shifts atoms by up to 0.04 Å, which is averaged out in the structure that is given."]}}